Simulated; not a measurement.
{"formula": "BaLaMn2O6", "space_group": "P4/mmm", "property": "optical response and colour of a metal", "method": {"name": "r²SCAN+U (U = 1.7 eV on Mn)", "program": "dft", "known_error": "In our tests on 21 metals, its reflectance near 633 nm missed the measured one by 4 percentage points in the median, but by 19 to 28 in copper, TiN and AuAl₂, and in an earlier test by 38 in VN."}, "notes": ["The spectrum is that of independent particles, without local fields or spin–orbit coupling. The free electrons' damping isn't calculated, but taken as 0.1 eV. The transitions between bands are smeared by 0.1 eV, and their lifetimes, which would smooth peaks and dips, are left out.", "A reflectance is a flat surface's at normal incidence, and the colour is that of its mirror reflection in daylight. They and ε are means over polarisations. The film is free-standing and has that mean ε, and the sunlight is AM1.5G. The sphere is far smaller than the wavelength, and a value for a range is a mean over photon energy. The dip is the lowest clear local minimum from 390 to 750 nm, and its place is only rough.", "These are the figures of the magnetic order that is given, and can change much with that order. The plasma energy and colour can be far off if the moments are false. r²SCAN+U misplaces the f levels of La, so the transitions from or to them are unreliable.", "The lowest plasmon is taken as the first energy at which ε₁ rises through zero with an ε₂ under 2, or under 5 if that zero is sharp. The strongest peak of energy loss can lie far higher. Over 8 eV ε₁ often grazes zero, so the plasmon can be many eV wide, and another zero could have counted. Its energy hasn't been tested against measurement.", "The remaining notes are on the crystal's structure and ground state.", "r²SCAN+U can choose the wrong magnetic order, or give one to a crystal that really has none."], "caution": "The crystal's structure or ground state is in some doubt; see the notes after the results.", "structure": {"cell": {"a": 3.914, "c": 7.815}, "sites": [["Ba", "1a", 0, 0, 0], ["La", "1b", 0, 0, 0.5], ["Mn", "2h", 0.5, 0.5, 0.252], ["O", "1c", 0.5, 0.5, 0], ["O", "1d", 0.5, 0.5, 0.5], ["O", "4i", 0, 0.5, 0.2691]], "relaxed_in": "r²SCAN+U (U = 1.7 eV on Mn)", "starting_structure": "a calculated one from the Materials Project"}, "values": {"unscreened_plasma_energy_of_free_electrons_eV": 3.52, "polarisation_of_plasmon_and_onset": "none, as they are those of the mean ε", "lowest_plasmon_eV": 10.9, "interband_onset_eV": null, "reflectance_percent": {"450 nm": 8, "550 nm": 14, "633 nm": 21, "650 nm": 22}, "permittivity_at_633_nm": {"ε1": 1.1, "ε2": 3.6}, "dip_in_reflectance": {"wavelength_nm": 500, "reflectance_percent": 6}, "interband_ε2": {"0.5 eV": 2.9, "0.75 eV": 2.9, "1 eV": 3.0, "1.25 eV": 2.9, "1.5 eV": 3.1, "2 eV": 3.4, "3 eV": 1.0, "5 eV": 5.0}, "colour_CIELAB": {"L*": 45, "a*": 15, "b*": 18, "C*": 23}, "sunlight_absorbed_by_an_opaque_piece_percent": 69, "daylight_through_a_10_nm_film_percent": 79, "width_of_hyperbolic_range_eV": 0.0, "absorption_of_a_small_sphere_in_water_um2_per_um3": {"400 to 700 nm": 14, "700 to 1350 nm": 23}, "mean_interband_ε2_from_800_to_2500_nm": 2.9}, "ground_state": {"method": "r²SCAN+U", "program": "dft", "energy_above_hull_meV_per_atom": 0, "magnetic_order": "ferromagnetic"}, "notes_on_the_results": {"notes": ["The mean ε₁ first rises through zero at 1.43 eV, but with an ε₂ of 3.4 that is too damped to count as a plasmon. With such a loss a zero counts only if its width is under a fifth of its energy, and this one's width is 0.95 eV. The lowest zero that is sharp, or has little loss, is the plasmon at 10.90 eV.", "Up to 8 eV, the mean ε₂ of the transitions between bands has local peaks of 3.6 at 1.8 eV and 5.3 at 4.9 eV. It is already over 1 at 0.3 eV, the lowest energy that is looked at, so no onset is given. But it falls under 1 higher up. Counting only energies below 5 eV, it stays there longest from 2.59 eV, and that stretch ends at 2.96 eV. A clear window, in which it stays under 1 just above the plasmon, is looked for only where the plasmon lies under 5 eV.", "At 633 nm, depending on the polarisation, it reflects 20% across c and 24% along c, a contrast of 3 points by the unrounded values.", "Between 0.5 and 5 eV, a small sphere of it in water absorbs with its most prominent peak at 1.16 eV, where its cross-section for each volume is 33 μm² per μm³ and ε is −2.7 + 3.6i for the polarisation that absorbs most. The sphere's plasmon needs ε₁ near −3.5 and a small ε₂.", "The remaining notes are on the crystal's structure and ground state.", "The Mn ions lie on a symmetry axis and, by a rough count from the net moment, may have their d level partly filled, and no run started from a Jahn–Teller distortion that alternates from ion to ion. So r²SCAN+U could have missed a gap that needs such a distortion, or an order of the orbitals or charges.", "The crystal comes out as a metal with its U, which suits insulators: a U favours moments, and an order of charges or orbitals that would open a gap can be missed."]}, "run_times": {"this_property": ["r²SCAN+U single point with independent-particle optics (10 atoms, 810 k-points, 66 empty bands, spin-polarised): 16 min on 16 vCPUs (AMD EPYC)."]}}